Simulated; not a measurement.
{"formula": "SrCuSn6", "space_group": "P4/mmm", "property": "optical response and colour of a metal", "method": {"name": "r²SCAN", "program": "dft", "known_error": "In our tests on 21 metals, its reflectance near 633 nm missed the measured one by 4 percentage points in the median, but by 19 to 28 in copper, TiN and AuAl₂, and in an earlier test by 38 in VN."}, "notes": ["The spectrum is that of independent particles, without local fields or spin–orbit coupling. The free electrons' damping isn't calculated, but taken as 0.1 eV. The transitions between bands are smeared by 0.1 eV, and their lifetimes, which would smooth peaks and dips, are left out.", "A reflectance is a flat surface's at normal incidence, and the colour is that of its mirror reflection in daylight. They and ε are means over polarisations. The film is free-standing and has that mean ε, and the sunlight is AM1.5G. The sphere is far smaller than the wavelength, and a value for a range is a mean over photon energy.", "The lowest plasmon is taken as the first energy at which ε₁ rises through zero with an ε₂ under 2, or under 5 if that zero is sharp. The strongest peak of energy loss can lie far higher. Over 8 eV ε₁ often grazes zero, so the plasmon can be many eV wide, and another zero could have counted. Its energy hasn't been tested against measurement.", "The remaining notes are on the crystal's structure and ground state.", "r²SCAN puts grey tin, the reference for Sn, about 0.1 eV per atom too far below white tin, the metal (against the real difference in Mehl et al., arXiv:2010.07168). So a metal's formation energy can be about 0.1 eV too high for each Sn atom, as our fit to measured intermetallics also finds, with a wide scatter. That changes its energy above the hull only where elemental Sn is a competing phase."], "structure": {"cell": {"a": 4.675, "c": 10.371}, "sites": [["Sr", "1a", 0, 0, 0], ["Cu", "1b", 0, 0, 0.5], ["Sn", "2h", 0.5, 0.5, 0.1485], ["Sn", "4i", 0, 0.5, 0.3453]], "relaxed_in": "r²SCAN", "starting_structure": "a calculated one from the Alexandria database"}, "values": {"unscreened_plasma_energy_of_free_electrons_eV": 5.05, "polarisation_of_plasmon_and_onset": "none, as they are those of the mean ε", "lowest_plasmon_eV": 12.49, "interband_onset_eV": null, "reflectance_percent": {"450 nm": 67, "550 nm": 69, "633 nm": 71, "650 nm": 71}, "permittivity_at_633_nm": {"ε1": -16, "ε2": 26}, "interband_ε2": {"0.5 eV": 95, "0.75 eV": 64, "1 eV": 54, "1.25 eV": 46, "1.5 eV": 39, "2 eV": 25, "3 eV": 13, "5 eV": 4.0}, "plasmonic_quality_−ε1/ε2_at_633_nm": 0.61, "colour_CIELAB": {"L*": 87, "a*": 0, "b*": 2, "C*": 2}, "sunlight_absorbed_by_an_opaque_piece_percent": 28, "daylight_through_a_10_nm_film_percent": 17, "width_of_hyperbolic_range_eV": 0.0, "absorption_of_a_small_sphere_in_water_um2_per_um3": {"400 to 700 nm": 12, "700 to 1350 nm": 3.1}, "mean_interband_ε2_from_800_to_2500_nm": 56}, "ground_state": {"method": "r²SCAN", "program": "dft", "energy_above_hull_meV_per_atom": 167, "magnetic_order": "none"}, "notes_on_the_results": {"notes": ["The free electrons' plasma energy is 5.05 eV (5.0 across c and 5.1 along c). With the transitions between bands, the lowest plasmon lies at 12.49 eV, where the mean ε₁ rises through zero and ε₂, with the free electrons' part, is 0.24.", "The mean ε₂ of the transitions between bands is already over 1 at 0.3 eV, the lowest energy that is looked at, so no onset is given. A clear window, in which it stays under 1 just above the plasmon, is looked for only where the plasmon lies under 5 eV.", "The absorption of a small sphere of it in water has no strong, clear peak between 0.5 and 5 eV, but rises to 96 μm² per μm³ by 5 eV. The sphere's plasmon needs ε₁ near −3.5 and a small ε₂."]}, "run_times": {"this_property": ["r²SCAN single point with independent-particle optics (8 atoms, 294 k-points, 147-point k-mesh for the optics, 124 bands, k·p interpolation between the k-points): 89 s on 4 vCPUs (Intel Xeon)."]}}